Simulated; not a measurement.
{"material": "amorphous Ta₀.₆Ti₀.₄O₂.₃ on GaAs", "family": "amorphous insulators on silicon, germanium and other cubic channels", "design": {"channel": "GaAs", "host": "Ta", "guest": "Ti", "share": 0.4, "nitrogen": 0}, "what": "one cell of amorphous Ta₀.₆Ti₀.₄O₂.₃", "formula": "Ta18Ti12O69", "method": "Quenched from the melt with the learned potential PET-MAD, which also gave the vibrations, and relaxed with its cell in r²SCAN (our DFT code). The gap with vibrations is from one snapshot, so its difference from the gap at rest is noisy. A gap is at Γ. It passes over one filled level for every 20 anions, and up to as many empty ones that are spread over fewer than ten atoms. The optical permittivity is from r²SCAN in VASP.", "check_against_measurements": {"summary": "This method failed its check, against internal photoemission from one group on 12 channels and photoemission from seven groups on silicon. Between channels, a change in the insulator's conduction edge over the channel's valence edge was 0.68 eV off (root mean square), where 0.5 was allowed and predicting no change gives 0.70. A change of insulator was 0.69 eV off for electrons, against 0.64, and 0.87 for holes, against 0.92. Without silica, both were about twice as far off as predicting no change. Against internal photoemission, the conduction edges of insulators other than silica lay 0.5 eV too low on silicon, on average, and 0.5 eV too high on germanium. Barriers for holes were 0.7 eV too high on average, and Al₂O₃'s and HfO₂'s on silicon 0.9 to 2.3 eV too high. Nine of the alloy channels weren't compared, SiGe among them. The channel's gap, which the barrier for electrons subtracts, is unchecked, as are the density, the permittivity and the bonds.", "properties": {}}, "caveats": ["By our own rule, a cell is partly crystallised if its cations' strongest Bragg peak is over half a perfect crystal's. Glassy ones have 0.15 to 0.4 of it, and some lie between.", "The hybrid's gaps of these glasses can miss those of real films by about 2 eV either way. Silica's is 9.9 eV against a measured 8.9 (Afanas'ev and Stesmans, 2000)."], "quench_ps": 14.1, "partly_crystallised": false, "density_g_cm3": 5.464, "optical_permittivity_zz": 3.946, "gap_ev": {"r2scan": 3.75, "hse06": 4.96, "dielectric_dependent_pbe0": 5.764, "dielectric_dependent_pbe0_with_vibrations": 5.311}, "cations": {"Ta": {"anions_around": 5.222, "median_bond_angstrom": 1.93}, "Ti": {"anions_around": 5.25, "median_bond_angstrom": 1.917}}, "largest_force_left_ev_angstrom": 0.542, "structure_from_learned_potential": {"lattice_angstrom": [[11.352, 0.0, 0.0], [0.0, 11.352, 0.0], [0.0, 0.0, 11.352]], "sites_fractional": [["Ta", 0.3112, 0.833, 0.1852], ["Ta", 0.1484, 0.7293, 0.4253], ["Ta", 0.846, 0.2295, 0.2704], ["Ti", 0.9477, 0.4339, 0.0319], ["Ti", 0.5515, 0.7917, 0.9976], ["O", 0.823, 0.563, 0.2917], ["O", 0.0917, 0.8932, 0.3851], ["Ta", 0.7302, 0.9726, 0.9344], ["O", 0.009, 0.6643, 0.3774], ["O", 0.151, 0.8024, 0.118], ["O", 0.2582, 0.6877, 0.751], ["O", 0.8737, 0.3938, 0.6509], ["O", 0.4656, 0.5331, 0.4296], ["Ta", 0.8805, 0.2601, 0.5599], ["O", 0.7673, 0.0542, 0.788], ["O", 0.8997, 0.6429, 0.5853], ["O", 0.557, 0.0763, 0.8511], ["O", 0.9338, 0.9331, 0.5562], ["O", 0.8136, 0.8163, 0.3955], ["O", 0.5072, 0.9589, 0.6354], ["O", 0.8732, 0.327, 0.4098], ["O", 0.9287, 0.7024, 0.8002], ["Ta", 0.9335, 0.9411, 0.3915], ["O", 0.518, 0.4998, 0.8729], ["Ti", 0.5517, 0.5788, 0.5582], ["O", 0.0889, 0.7609, 0.588], ["Ti", 0.4052, 0.6105, 0.8229], ["Ti", 0.8208, 0.6654, 0.9411], ["O", 0.9637, 0.1582, 0.1849], ["O", 0.3543, 0.5147, 0.1908], ["O", 0.8308, 0.0817, 0.0126], ["O", 0.9446, 0.6759, 0.0493], ["O", 0.2052, 0.3468, 0.7461], ["O", 0.2198, 0.5858, 0.4916], ["O", 0.0738, 0.1473, 0.8568], ["Ti", 0.6414, 0.4523, 0.789], ["Ti", 0.7226, 0.5067, 0.1819], ["O", 0.6853, 0.2984, 0.8244], ["O", 0.9751, 0.4931, 0.8836], ["O", 0.6121, 0.9372, 0.0488], ["Ti", 0.4969, 0.5178, 0.2736], ["O", 0.032, 0.2026, 0.6109], ["O", 0.2936, 0.8497, 0.5405], ["O", 0.6267, 0.8553, 0.8424], ["Ta", 0.4492, 0.9052, 0.4762], ["Ta", 0.9323, 0.5438, 0.7295], ["Ti", 0.4208, 0.0585, 0.7683], ["O", 0.3232, 0.9295, 0.7784], ["Ta", 0.5374, 0.1405, 0.317], ["O", 0.4984, 0.1952, 0.6713], ["O", 0.946, 0.2887, 0.979], ["Ta", 0.3162, 0.1382, 0.0549], ["O", 0.8938, 0.1041, 0.3983], ["O", 0.0842, 0.5158, 0.6707], ["O", 0.7952, 0.5146, 0.0317], ["O", 0.5347, 0.7728, 0.5038], ["O", 0.3319, 0.1344, 0.8907], ["Ti", 0.9473, 0.8143, 0.6677], ["Ti", 0.6597, 0.1654, 0.747], ["O", 0.6009, 0.445, 0.6358], ["O", 0.3313, 0.3137, 0.0507], ["O", 0.3816, 0.5196, 0.6706], ["O", 0.2872, 0.1268, 0.6547], ["O", 0.5458, 0.6709, 0.7019], ["O", 0.6055, 0.6175, 0.2198], ["Ta", 0.238, 0.4781, 0.6127], ["O", 0.2813, 0.3388, 0.523], ["Ta", 0.4011, 0.2227, 0.5392], ["O", 0.8453, 0.3643, 0.1773], ["O", 0.0669, 0.8897, 0.7549], ["O", 0.7419, 0.1888, 0.5977], ["O", 0.6909, 0.1693, 0.2566], ["O", 0.3839, 0.0935, 0.4436], ["O", 0.5188, 0.2684, 0.4261], ["O", 0.1006, 0.4508, 0.0965], ["O", 0.4365, 0.7596, 0.1181], ["O", 0.2943, 0.5434, 0.9331], ["O", 0.7657, 0.8199, 0.6578], ["Ta", 0.9965, 0.1307, 0.016], ["Ta", 0.2155, 0.8316, 0.6968], ["Ta", 0.2638, 0.4594, 0.0667], ["O", 0.3801, 0.9012, 0.3191], ["O", 0.6034, 0.4034, 0.2311], ["O", 0.6921, 0.6014, 0.486], ["O", 0.3144, 0.9749, 0.0909], ["O", 0.576, 0.9995, 0.3889], ["O", 0.4363, 0.1484, 0.1888], ["O", 0.4358, 0.7432, 0.8955], ["Ta", 0.9942, 0.8343, 0.0818], ["Ta", 0.8359, 0.6576, 0.4273], ["O", 0.2524, 0.7172, 0.2989], ["Ta", 0.1527, 0.1986, 0.7268], ["O", 0.035, 0.9683, 0.9937], ["Ti", 0.6152, 0.8202, 0.6832], ["O", 0.9283, 0.8987, 0.2156], ["O", 0.7662, 0.5563, 0.8039], ["O", 0.1588, 0.1591, 0.0808], ["O", 0.6725, 0.6921, 1.0], ["O", 0.8392, 0.8474, 0.962]]}, "structure_after_r2scan": {"lattice_angstrom": [[10.698, 0.712, 0.154], [0.712, 12.143, 0.555], [0.154, 0.555, 11.619]], "sites_fractional": [["Ta", 0.3116, 0.8418, 0.1966], ["Ta", 0.1392, 0.7244, 0.4377], ["Ta", 0.8251, 0.2339, 0.2854], ["Ti", 0.955, 0.4243, 0.0467], ["Ti", 0.5443, 0.8, 0.9829], ["O", 0.8239, 0.5667, 0.3228], ["O", 0.0592, 0.8821, 0.3814], ["Ta", 0.7303, 0.0031, 0.914], ["O", 0.0049, 0.6691, 0.3818], ["O", 0.1528, 0.8146, 0.1348], ["O", 0.2802, 0.7423, 0.7666], ["O", 0.9833, 0.4291, 0.6079], ["O", 0.4765, 0.5112, 0.4367], ["Ta", 0.9561, 0.2894, 0.5652], ["O", 0.7921, 0.046, 0.761], ["O", 0.8997, 0.6559, 0.5977], ["O", 0.5692, 0.0766, 0.8035], ["O", 0.8795, 0.9115, 0.5435], ["O", 0.7794, 0.8058, 0.3902], ["O", 0.4895, 0.9652, 0.6219], ["O", 0.9239, 0.2808, 0.4106], ["O", 0.8978, 0.6943, 0.8009], ["Ta", 0.8884, 0.9303, 0.3798], ["O", 0.54, 0.4908, 0.8664], ["Ti", 0.5371, 0.5598, 0.5718], ["O", 0.0908, 0.7729, 0.5916], ["Ti", 0.408, 0.6099, 0.8353], ["Ti", 0.8611, 0.6602, 0.9637], ["O", 0.924, 0.1626, 0.1715], ["O", 0.3779, 0.4422, 0.198], ["O", 0.7988, 0.1095, 0.9888], ["O", 0.9693, 0.7087, 0.053], ["O", 0.206, 0.3227, 0.7443], ["O", 0.2027, 0.5787, 0.5118], ["O", 0.0522, 0.1619, 0.855], ["Ti", 0.6538, 0.412, 0.7872], ["Ti", 0.7527, 0.4922, 0.2234], ["O", 0.6579, 0.2629, 0.8225], ["O", 0.9636, 0.5244, 0.9119], ["O", 0.594, 0.9415, 0.9962], ["Ti", 0.5106, 0.442, 0.3071], ["O", 0.0918, 0.1846, 0.6127], ["O", 0.2788, 0.8901, 0.5436], ["O", 0.4932, 0.8689, 0.8187], ["Ta", 0.43, 0.9323, 0.4621], ["Ta", 0.9401, 0.549, 0.7378], ["Ti", 0.4318, 0.0126, 0.7651], ["O", 0.2399, 0.9949, 0.7441], ["Ta", 0.5214, 0.1355, 0.2953], ["O", 0.5794, 0.2084, 0.5823], ["O", 0.9222, 0.3095, 0.975], ["Ta", 0.3049, 0.1294, 0.0436], ["O", 0.8518, 0.0845, 0.3737], ["O", 0.1174, 0.5386, 0.7362], ["O", 0.8179, 0.5406, 0.0745], ["O", 0.5289, 0.8019, 0.5086], ["O", 0.3216, 0.1136, 0.8828], ["Ti", 0.9135, 0.8132, 0.6692], ["Ti", 0.6835, 0.1695, 0.711], ["O", 0.607, 0.4311, 0.6368], ["O", 0.342, 0.2901, 0.0188], ["O", 0.3756, 0.518, 0.6819], ["O", 0.3582, 0.1524, 0.6635], ["O", 0.5241, 0.6635, 0.6966], ["O", 0.5868, 0.5424, 0.2125], ["Ta", 0.2359, 0.4675, 0.635], ["O", 0.2982, 0.3517, 0.5332], ["Ta", 0.4173, 0.227, 0.5258], ["O", 0.8763, 0.3661, 0.1902], ["O", 0.0191, 0.8809, 0.7519], ["O", 0.8192, 0.247, 0.6408], ["O", 0.6718, 0.181, 0.2358], ["O", 0.3847, 0.1087, 0.4368], ["O", 0.4792, 0.2791, 0.3639], ["O", 0.1173, 0.4264, 0.0987], ["O", 0.4577, 0.782, 0.1293], ["O", 0.3002, 0.5302, 0.939], ["O", 0.7262, 0.8208, 0.6881], ["Ta", 0.9684, 0.1498, 0.0107], ["Ta", 0.1903, 0.8604, 0.6913], ["Ta", 0.2881, 0.4285, 0.0652], ["O", 0.3599, 0.9242, 0.3158], ["O", 0.6877, 0.3688, 0.3164], ["O", 0.6816, 0.609, 0.5116], ["O", 0.2989, 0.9771, 0.0931], ["O", 0.5793, 0.9973, 0.3709], ["O", 0.4254, 0.1278, 0.1696], ["O", 0.4508, 0.6917, 0.9366], ["Ta", 0.9867, 0.8602, 0.0834], ["Ta", 0.8269, 0.6609, 0.4424], ["O", 0.2708, 0.7339, 0.3286], ["Ta", 0.1885, 0.1728, 0.7543], ["O", 0.0344, 0.9948, 0.0143], ["Ti", 0.5686, 0.81, 0.671], ["O", 0.8926, 0.9025, 0.2099], ["O", 0.8026, 0.471, 0.7747], ["O", 0.1407, 0.1759, 0.0705], ["O", 0.6946, 0.724, 0.9693], ["O", 0.8525, 0.8869, 0.956]]}, "run_times": ["r²SCAN and HSE06 on the channel's crystal in our DFT code (8 atoms): 46 s on 16 vCPUs (Intel Xeon).", "melt, quench and vibrations of the glass with PET-MAD, 6 runs (99 atoms): 1,526 to 2,087 s each on 4 vCPUs (AMD EPYC).", "r²SCAN relaxation of the glass in our DFT code, 6 runs (99 atoms): 142 to 1,364 s each on 16 vCPUs (AMD EPYC, Intel Xeon).", "levels of the glass in our DFT code, once with HSE06 and twice with dielectric-dependent PBE0, 6 runs (99 atoms): 264 to 452 s each on 16 vCPUs (AMD EPYC, Intel Xeon).", "melt and quench of the insulator on the channel with PET-MAD, 10 runs (232 atoms): 645 to 1,286 s each on 16 vCPUs (AMD EPYC, Intel Xeon).", "r²SCAN relaxation of the stack in our DFT code, 10 runs (232 atoms): 216 to 870 s each on 16 vCPUs (AMD EPYC, Intel Xeon)."]}